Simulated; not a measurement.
{"formula": "SrCa2AlO", "space_group": "P4/mmm", "property": "Bader charges", "method": {"name": "r²SCAN, with Bader's analysis of the density", "program": "our DFT code", "known_error": "In our tests on over 100 crystals, our DFT code's and VASP's mean charges of an element differed by 0.01 e in the median, and by about 0.3 e at most, in perchlorates, where our DFT code's match a calculation with all the electrons."}, "notes": ["A Bader charge is not an oxidation state: in a salt it's usually smaller, and in an alloy it also counts how the atoms share the space.", "Our own script averages the atoms' charges, and gives any maximum of the density on a bond between two like atoms of a non-metal or metalloid to those atoms.", "Electrons between the atoms, as in an electride, count as an atom's unless the density has a maximum there."], "caution": "The crystal's structure or ground state is in some doubt; see the notes after the results.", "structure": {"cell": {"a": 4.812, "c": 5.224}, "sites": [["Sr", "1a", 0, 0, 0], ["Ca", "2e", 0, 0.5, 0.5], ["Al", "1c", 0.5, 0.5, 0], ["O", "1b", 0, 0, 0.5]], "relaxed_in": "r²SCAN", "starting_structure": "a calculated one from the Alexandria database"}, "values": {"mean_charges_e": {"Sr": 1.27, "Ca": 1.33, "Al": -2.36, "O": -1.57}, "mean_basin_volumes_Å3": {"Sr": 20.1, "Ca": 15.6, "Al": 52.9, "O": 16.8}}, "ground_state": {"method": "r²SCAN", "program": "our DFT code", "energy_above_hull_meV_per_atom": 59, "magnetic_order": "antiferromagnetic", "kind_of_order_is_decided_in_this_method": false}, "notes_on_the_results": {"notes": ["The remaining notes are on the crystal's structure and ground state.", "The magnetic order is undecided, since the lowest states are too close to rank with confidence. Only some starts reach its moments, and DFT often gives such a metal moments that the real one lacks, so this one's may not be real."]}, "run_times": {"this_property": ["Our DFT code, r²SCAN single point with Bader charges (10 atoms, 384 k-points, spin-polarised): 12 s on 16 vCPUs (Intel Xeon)."]}}